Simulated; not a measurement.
{"conductor": "IrSi (MnP type)", "space_group": "Pnma (62)", "shape": "a free-standing (001) film with both faces ending in Si that, as cut, lies 0.89 Å above the next layer, of Ir", "atoms_in_the_bare_cut's_repeat": "Ir20Si20", "nominal_thickness_nm_at_r²SCAN's_lattice": 3.14, "series": ["The (001) films of IrSi (MnP type) with both faces ending in Si that, as cut, lies 0.89 Å above the next layer, of Ir", "Conductors' bare films of about 3 nm in thickness"], "about": "The ballistic conductance counts the channels that are open along the current, with the atoms at rest. It's the most that this perfect periodic structure could pass, with ideal contacts, and isn't a resistivity: a real line conducts far less once it's longer than a mean free path, and roughness can scatter its surface's states most.", "method": "Plane-wave PAW DFT in VASP, in r²SCAN, PBEsol, RPBE and PBEsol+SOC, at 450 eV, with the datasets Si and Ir, about 15 Å of vacuum and no dipole correction. The structure is r²SCAN's, and in PBEsol and RPBE it's scaled evenly to that method's own bulk volume, without being relaxed again. PBEsol+SOC adds spin–orbit coupling to PBEsol's converged potential, without further self-consistency. The self-consistent run, which gives the work function, has a Gaussian smearing of 0.06 eV, and k-points that span 60 Å or more. In its fixed potential we took the bands and their slopes at 126 k-points in r²SCAN. Our own script then continued each level linearly across its cell of that mesh, found the chemical potential at 300 K, and averaged the number of open channels over the electrons' energies. The bulk's values are calculated likewise, along the same direction. The nominal thickness is that of a layer that holds the conductor's atoms at the bulk's mean volume for an atom. The excess energy is at 0 K, over as much of the bulk crystal as its atoms make. 1 fΩ m² is 10⁻¹⁵ Ω m², and one quantum is 77.5 µS.", "structure_found_by": "It's a flat cut through the crystal. It keeps r²SCAN's bulk lattice along its plane, in the shortest repeat. PBEsol relaxed all its atoms, both as cut and from a shaken start with no symmetry. The shaken one ended no lower, to within 11 meV, so r²SCAN then relaxed the other. Longer repeats and other packings weren't searched, so it needn't be the lowest form, and a real film might reconstruct or break up. r²SCAN's relaxation has 0.1 eV of smearing, and k-points that span 40 Å or more. With those it also tried a start with parallel moments and one with mixed signs. No moment of 0.1 μB stayed that lowers the cell by 3 meV, so the final runs start with no spin.", "tests": "Our sums gave free electrons' exact conductance within 1% in one, two and three dimensions, but they can miscount at a node or a small gap, usually upwards, unless the mesh there is very fine. Several metals' bulk conductances are within about 1% of those that a second code, our DFT code, gave by another method, and CoSi's and CuAl2's within 3%. A finer mesh moved most tested bulks' by at most about 1%. In seven films, of Cu, Ru, Mo, NiAl, MoP, CoSi and NbAs, a cutoff of 600 eV, 5 Å more vacuum, denser k-points or a finer mesh for the bands moved r²SCAN's conductance by at most 1.1%, its excess energy by 0.4% and its work function by 0.03 eV (0.7%). ", "lab_check": "The conductance hasn't been checked against measurements. The work functions missed our check, on 24 clean faces of ten elements, in films of 1.5 nm or more, against Derry, Kern and Worth's recommended values (as arXiv:1902.07811 quotes them). On average r²SCAN's were 0.28 eV (5.9%) off, PBEsol's 0.20 eV (4.2%) and RPBE's 0.41 eV (8.7%), mostly too low, where our mark was 5%. Their changes between faces were 38 to 43% off, against a mark of 35%, though about 89% had the right sign.", "results": {"r²SCAN": {"ballistic_conductance_along": {"[010]": {"in_quanta_of_2e2_over_h_per_nm_of_width": 26.1, "per_area_of_the_cross_section_per_fOhm_m2": 0.644, "the_bulk's_per_fOhm_m2": 0.681, "over_the_bulk's": 0.947, "quanta_with_the_chemical_potential_shifted_by_eV": {"-0.2": 22.5, "-0.1": 25.5, "+0.1": 25.9, "+0.2": 25.1}, "conductivity_over_the_bulk's_if_all_states_had_one_lifetime": 0.826}, "[100]": {"in_quanta_of_2e2_over_h_per_nm_of_width": 5.67, "per_area_of_the_cross_section_per_fOhm_m2": 0.14, "the_bulk's_per_fOhm_m2": 0.188, "over_the_bulk's": 0.744, "quanta_with_the_chemical_potential_shifted_by_eV": {"-0.2": 7.59, "-0.1": 6.39, "+0.1": 5.37, "+0.2": 5.57}, "conductivity_over_the_bulk's_if_all_states_had_one_lifetime": 0.462}}, "density_of_states_at_the_chemical_potential_per_eV_and_atom_of_the_conductor": 0.358, "the_bulk's_density_of_states": 0.323, "work_function_eV": 4.88, "excess_energy_eV_per_atom": 0.134, "excess_energy_per_nominal_surface_J_m2": 2.38}, "PBEsol": {"lengths_scaled_by": 0.9965, "ballistic_conductance_along": {"[010]": {"in_quanta_of_2e2_over_h_per_nm_of_width": 26.8, "per_area_of_the_cross_section_per_fOhm_m2": 0.664, "the_bulk's_per_fOhm_m2": 0.693, "over_the_bulk's": 0.958, "quanta_with_the_chemical_potential_shifted_by_eV": {"-0.2": 22.4, "-0.1": 25.9, "+0.1": 26.2, "+0.2": 25.1}, "conductivity_over_the_bulk's_if_all_states_had_one_lifetime": 0.837}, "[100]": {"in_quanta_of_2e2_over_h_per_nm_of_width": 5.93, "per_area_of_the_cross_section_per_fOhm_m2": 0.147, "the_bulk's_per_fOhm_m2": 0.2, "over_the_bulk's": 0.734, "quanta_with_the_chemical_potential_shifted_by_eV": {"-0.2": 8.48, "-0.1": 6.68, "+0.1": 5.56, "+0.2": 5.6}, "conductivity_over_the_bulk's_if_all_states_had_one_lifetime": 0.449}}, "density_of_states_at_the_chemical_potential_per_eV_and_atom_of_the_conductor": 0.389, "the_bulk's_density_of_states": 0.352, "work_function_eV": 4.86, "excess_energy_eV_per_atom": 0.139, "excess_energy_per_nominal_surface_J_m2": 2.48}, "RPBE": {"lengths_scaled_by": 1.0094, "ballistic_conductance_along": {"[010]": {"in_quanta_of_2e2_over_h_per_nm_of_width": 26.1, "per_area_of_the_cross_section_per_fOhm_m2": 0.638, "the_bulk's_per_fOhm_m2": 0.676, "over_the_bulk's": 0.944, "quanta_with_the_chemical_potential_shifted_by_eV": {"-0.2": 22.0, "-0.1": 25.3, "+0.1": 25.6, "+0.2": 24.4}, "conductivity_over_the_bulk's_if_all_states_had_one_lifetime": 0.823}, "[100]": {"in_quanta_of_2e2_over_h_per_nm_of_width": 5.97, "per_area_of_the_cross_section_per_fOhm_m2": 0.146, "the_bulk's_per_fOhm_m2": 0.197, "over_the_bulk's": 0.739, "quanta_with_the_chemical_potential_shifted_by_eV": {"-0.2": 8.55, "-0.1": 6.58, "+0.1": 5.53, "+0.2": 5.43}, "conductivity_over_the_bulk's_if_all_states_had_one_lifetime": 0.462}}, "density_of_states_at_the_chemical_potential_per_eV_and_atom_of_the_conductor": 0.405, "the_bulk's_density_of_states": 0.371, "work_function_eV": 4.7, "excess_energy_eV_per_atom": 0.113, "excess_energy_per_nominal_surface_J_m2": 1.98}, "PBEsol+SOC": {"lengths_scaled_by": 0.9965, "ballistic_conductance_along": {"[010]": {"in_quanta_of_2e2_over_h_per_nm_of_width": 26.2, "per_area_of_the_cross_section_per_fOhm_m2": 0.65, "the_bulk's_per_fOhm_m2": 0.68, "over_the_bulk's": 0.956, "quanta_with_the_chemical_potential_shifted_by_eV": {"-0.2": 19.6, "-0.1": 25.3, "+0.1": 25.8, "+0.2": 24.9}, "conductivity_over_the_bulk's_if_all_states_had_one_lifetime": 0.829}, "[100]": {"in_quanta_of_2e2_over_h_per_nm_of_width": 6.22, "per_area_of_the_cross_section_per_fOhm_m2": 0.154, "the_bulk's_per_fOhm_m2": 0.193, "over_the_bulk's": 0.798, "quanta_with_the_chemical_potential_shifted_by_eV": {"-0.2": 7.71, "-0.1": 6.71, "+0.1": 5.63, "+0.2": 5.54}, "conductivity_over_the_bulk's_if_all_states_had_one_lifetime": 0.503}}, "density_of_states_at_the_chemical_potential_per_eV_and_atom_of_the_conductor": 0.409, "the_bulk's_density_of_states": 0.356}}, "agreement_on_the_conductance_per_area": {"[010]": {"range_across_methods_as_percent_of_their_mean": 4, "it_is": "below the bulk's in every method"}, "[100]": {"range_across_methods_as_percent_of_their_mean": 10, "it_is": "below the bulk's in every method"}}, "inside_the_film": {"about": "In r²SCAN. The shares of the conductance along [010] weigh each state by its projections on the atoms' spheres, which favour d orbitals.", "layers": 40, "spacings_of_the_top_layers_in_the_bulk_and_here_A": [[0.894, 0.786], [0.559, 0.441], [0.894, 0.949]], "percent_of_the_conductance_by_layer_from_the_top": [["Si", 1.1], ["Ir", 3.7], ["Ir", 7.1], ["Si", 0.6], ["Si", 0.5], ["Ir", 3.4], ["Ir", 4.5], ["Si", 0.4], ["Si", 0.3], ["Ir", 3.6], ["Ir", 4.0], ["Si", 0.3], ["Si", 0.3], ["Ir", 4.7], ["Ir", 4.8], ["Si", 0.4], ["Si", 0.3], ["Ir", 4.8], ["Ir", 4.9], ["Si", 0.4], ["Si", 0.4], ["Ir", 4.9], ["Ir", 4.8], ["Si", 0.3], ["Si", 0.4], ["Ir", 4.8], ["Ir", 4.7], ["Si", 0.3], ["Si", 0.3], ["Ir", 4.0], ["Ir", 3.6], ["Si", 0.3], ["Si", 0.4], ["Ir", 4.5], ["Ir", 3.4], ["Si", 0.5], ["Si", 0.6], ["Ir", 7.1], ["Ir", 3.7], ["Si", 1.1]], "surface_states": {"about": "States with over three quarters of their weight within 5 Å of the outermost atoms. We haven't tested which of them are topological.", "percent_of_the_conductance": 17, "percent_of_the_atoms_that_lie_there": 35}}, "structure_in_r²SCAN": {"repeat_A": [[3.2566, 0.0, 0.0], [0.0, 5.5489, 0.0]], "currents'_directions": {"[010]": [1.0, 0.0, 0.0], "[100]": [0.0, -1.0, 0.0]}, "atoms_A": [["Si", 4.071, -1.196, 7.707], ["Ir", 2.442, -2.778, 8.493], ["Ir", 2.442, 0.045, 8.934], ["Si", 4.071, -3.81, 9.883], ["Si", 2.442, -1.73, 10.64], ["Ir", 4.071, -0.016, 11.54], ["Ir", 4.071, -2.779, 12.084], ["Si", 2.442, -4.537, 12.993], ["Si", 4.071, -1.017, 13.799], ["Ir", 2.442, -2.768, 14.672], ["Ir", 2.442, 0.009, 15.226], ["Si", 4.071, -3.775, 16.128], ["Si", 2.442, -1.76, 16.921], ["Ir", 4.071, -0.002, 17.812], ["Ir", 4.071, -2.778, 18.374], ["Si", 2.442, -4.537, 19.265], ["Si", 4.071, -1.004, 20.058], ["Ir", 2.442, -2.76, 20.951], ["Ir", 2.442, 0.013, 21.511], ["Si", 4.071, -3.783, 22.403], ["Si", 2.442, -1.766, 23.197], ["Ir", 4.071, -0.013, 24.089], ["Ir", 4.071, -2.789, 24.649], ["Si", 2.442, -4.545, 25.542], ["Si", 4.071, -1.012, 26.335], ["Ir", 2.442, -2.771, 27.226], ["Ir", 2.442, 0.002, 27.788], ["Si", 4.071, -3.789, 28.679], ["Si", 2.442, -1.774, 29.472], ["Ir", 4.071, -0.009, 30.374], ["Ir", 4.071, -2.781, 30.928], ["Si", 2.442, -4.532, 31.801], ["Si", 4.071, -1.012, 32.607], ["Ir", 2.442, -2.77, 33.516], ["Ir", 2.442, 0.016, 34.06], ["Si", 4.071, -3.819, 34.96], ["Si", 2.442, -1.739, 35.717], ["Ir", 4.071, -0.045, 36.666], ["Ir", 4.071, -2.771, 37.107], ["Si", 2.442, -4.353, 37.893]]}, "run_times": ["r²SCAN relaxation of a bulk crystal, in VASP, 2 runs (8 atoms): 68 to 396 s each on 16 vCPUs (AMD EPYC).", "r²SCAN bands of a bulk crystal, in VASP (8 atoms): 623 s on 32 vCPUs (AMD EPYC).", "PBEsol relaxation of a bulk crystal, in VASP, 2 runs (8 atoms): 51 to 245 s each on 16 vCPUs (AMD EPYC).", "PBEsol bands of a bulk crystal, in VASP (8 atoms): 391 s on 32 vCPUs (AMD EPYC).", "RPBE relaxation of a bulk crystal, in VASP, 2 runs (8 atoms): 37 to 242 s each on 16 vCPUs (AMD EPYC).", "RPBE bands of a bulk crystal, in VASP (8 atoms): 320 s on 32 vCPUs (AMD EPYC).", "PBEsol bands with spin–orbit coupling of a bulk crystal, in VASP (8 atoms): 1,345 s on 32 vCPUs (Intel Xeon).", "PBEsol relaxation of a film, in VASP, 2 runs (40 atoms): 2,031 to 3,439 s each on 32 vCPUs (AMD EPYC, Intel Xeon).", "r²SCAN relaxation of a film, in VASP (40 atoms): 6,185 s on 32 vCPUs (AMD EPYC).", "r²SCAN single point of a film, in VASP, 2 runs (40 atoms): 3,257 to 4,008 s each on 32 vCPUs (AMD EPYC, Intel Xeon).", "r²SCAN bands of a film, in VASP (40 atoms): 8,881 s on 32 vCPUs (AMD EPYC).", "r²SCAN single point of a bulk crystal, in VASP (8 atoms): 262 s on 16 vCPUs (AMD EPYC).", "PBEsol bands of a film, in VASP (40 atoms): 2,392 s on 32 vCPUs (Intel Xeon).", "PBEsol single point of a bulk crystal, in VASP (8 atoms): 158 s on 16 vCPUs (AMD EPYC).", "RPBE bands of a film, in VASP (40 atoms): 3,282 s on 32 vCPUs (AMD EPYC).", "RPBE single point of a bulk crystal, in VASP (8 atoms): 130 s on 16 vCPUs (AMD EPYC).", "PBEsol bands with spin–orbit coupling of a film, in VASP (40 atoms): 10,878 s on 32 vCPUs (AMD EPYC)."]}